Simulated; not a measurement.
{"formula": "C15H14BrN3O2S", "space_group": "P-1", "property": "spin–orbit splittings at the band edges", "method": {"name": "r²SCAN with spin–orbit coupling", "program": "dft", "known_error": "In our tests on 11 semiconductors with no atom heavier than tellurium, r²SCAN's split-off energies were typically 5% under the measured ones (in Carrier and Wei, arXiv:cond-mat/0403409), while its gaps are usually too narrow, and its spin splittings have had only one test against measurement (Sakano et al., arXiv:1205.3005)."}, "notes": ["The bands, and so the gap, were made self-consistent with spin–orbit coupling, with no atom moved.", "The crystal has an inversion, which with time reversal keeps every level twofold, so no band's spins are split.", "Coordinates of k are in the reciprocal axes of the conventional cell.", "The remaining notes are on the crystal's structure and ground state.", "In a crystal of molecules, the gap in r²SCAN+rVV10 was typically 35 to 45% narrower than by G₀W₀ in our tests."], "structure": {"cell": {"a": 6.078, "b": 10.53, "c": 12.342, "alpha": 99.91, "beta": 91.29, "gamma": 106.11}, "sites": [["C", "2i", 0.0029, 0.2585, 0.0542], ["C", "2i", 0.079, 0.1125, 0.894], ["C", "2i", 0.0893, 0.858, 0.1697], ["C", "2i", 0.1229, 0.169, 0.0063], ["C", "2i", 0.1545, 0.7111, 0.0109], ["C", "2i", 0.2066, 0.7692, 0.1225], ["C", "2i", 0.2576, 0.5187, 0.3573], ["C", "2i", 0.2787, 0.8898, 0.3464], ["C", "2i", 0.2998, 0.5834, 0.4667], ["C", "2i", 0.2996, 0.1388, 0.0684], ["C", "2i", 0.3353, 0.2777, 0.5753], ["C", "2i", 0.3764, 0.3454, 0.6844], ["C", "2i", 0.405, 0.8035, 0.6741], ["C", "2i", 0.4196, 0.5537, 0.2815], ["C", "2i", 0.502, 0.6865, 0.5], ["H", "2i", 0.0419, 0.3047, 0.1404], ["H", "2i", 0.1001, 0.4381, 0.3319], ["H", "2i", 0.1361, 0.9856, 0.7708], ["H", "2i", 0.1797, 0.5537, 0.5274], ["H", "2i", 0.1776, 0.1981, 0.5486], ["H", "2i", 0.2215, 0.7837, 0.353], ["H", "2i", 0.2487, 0.3185, 0.7429], ["H", "2i", 0.282, 0.9517, 0.427], ["H", "2i", 0.3311, 0.7424, 0.1711], ["H", "2i", 0.301, 0.2461, 0.3485], ["H", "2i", 0.4036, 0.0817, 0.0224], ["H", "2i", 0.3866, 0.5017, 0.1964], ["H", "2i", 0.3738, 0.8902, 0.8315], ["H", "2i", 0.4497, 0.9138, 0.3156], ["O", "2i", 0.1185, 0.9211, 0.2762], ["O", "2i", 0.1988, 0.0304, 0.8468], ["N", "2i", 0.3426, 0.1825, 0.1729], ["N", "2i", 0.472, 0.8432, 0.7829], ["N", "2i", 0.4516, 0.2489, 0.3881], ["S", "2i", 0.1603, 0.8284, 0.6263], ["Br", "2i", 0.2932, 0.5759, 0.9517]], "relaxed_in": "r²SCAN+rVV10", "starting_structure": "a measured one from the Crystallography Open Database"}, "values": {"r²SCAN_gap_without_the_coupling_eV": 2.37, "r²SCAN_gap_with_the_coupling_eV": 2.37, "valence_top_at": "near k = (0.29, −0.63, 0.08)", "conduction_bottom_at": "near k = (0.5, −0.33, 0.42)", "valence_spin_splitting_meV": 0, "valence_spin_splitting_coefficient_α_eV_Å": 0, "conduction_spin_splitting_meV": 0, "conduction_spin_splitting_coefficient_α_eV_Å": 0}, "ground_state": {"method": "r²SCAN+rVV10", "program": "dft", "energy_above_hull_meV_per_atom": 284, "magnetic_order": "none"}, "notes_on_the_results": {"notes": ["Without the coupling, neither edge is a threefold level that lies clear of the other bands, so no split-off energy is given.", "The remaining notes are on the crystal's structure and ground state.", "Its volume ends 6% smaller than in the measured structure from which it began. The calculation leaves out thermal and zero-point expansion."]}, "run_times": {"this_property": ["r²SCAN single point, 2 runs (72 atoms): 19 s (16 k-points) and 27 s (60 k-points) on 16 vCPUs (Intel Xeon).", "r²SCAN single point with band energies, 3 runs (72 atoms, 16 k-points): from 17 s (bands at 30 k-points) to 32 s (bands at 90 k-points) on 16 vCPUs (Intel Xeon), summing to 73 s.", "r²SCAN+SOC single point with band energies (72 atoms, 16 k-points, with a search for the band edges over many further k-points): 78 s on 16 vCPUs (Intel Xeon).", "Together these used 53 vCPU-minutes."]}}